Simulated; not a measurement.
{"formula": "In2AlSb3", "space_group": "I-4m2", "property": "barrier to an atom's migration", "of": {"atom": "Sb", "mechanism": "interstitial", "path": "the easiest"}, "method": {"name": "r²SCAN+rVV10 in a supercell, on paths from nudged elastic bands in the learned potential PET-MAD", "program": "The DFT code, with UPET 0.3.1 and ASE 3.30 for the paths", "known_error": "For insulators' own interstitials we have compared only four barriers with measurements, and plain r²SCAN was 0.2 to 0.4 eV too low for F in three fluorites, and 0.06 for Ag in AgBr."}, "notes": ["The barrier is the least energy, above the lowest form of one isolated interstitial, at which the hops that were found join into an endless path. The energy to make the interstitial, its binding to other defects, and zero-point motion are left out.", "The supercell has 54 atoms and repeats every 13.6 Å, with the crystal's lattice held. The supercell is neutral, but its interstitial may pass charge to the crystal's bands, and a real one may be charged.", "The potential's own figures, the hops' lengths and the size corrections come from structures that the learned potential PET-MAD relaxed and DFT didn't. The potential was trained on r²SCAN.", "Each energy has its own size correction, for the strain between the defect and its periodic copies, which the potential finds in a cell of 324 atoms.", "For such a defect a potential can be much farther from DFT than for a simple ion in a salt.", "An element's sites are numbered in the order in which the structure lists them.", "The search follows a limited number of forms and hops, and can miss a lower path.", "Fixed settings of the search for hops, unless a run says otherwise: BFGS relaxes the defect's forms to 0.015 eV/Å or for 150 steps, whichever comes first. Each hop is first relaxed halfway along, in up to 5 of the roomiest ways past the atoms in between. Only hops that may bear on a barrier, and a few more, get a band, by one of those ways. Another way gets one only if its middle lies below that band's top, so a lower way can be missed. A band starts with 5 to 9 images between its ends, and has springs of 1 eV/Å² and the improved tangent. FIRE moves it to 0.3 eV/Å or for 25 steps, and then, with its top image climbing and looser limits for the others, to 0.04 eV/Å or for 80 steps. A band that passes a resting place is split there. A top image that hasn't settled is then moved on its own, by BFGS. A hop is given up if its ends relax to other places, if over 0.12 eV/Å is left on its top image, or if an atom jumps over 2.2 Å between images. In a larger cell BFGS relaxes each form and saddle to 0.01 eV/Å or for 110 steps, with a saddle kept from moving along its unstable mode, or along its band if none is found. It counts as lost there if its fastest atom's distance to one of its 4 nearest neighbours changes by over 0.3 Å. Any band still running 120 minutes into the search is stopped, and so is any relaxation at 180 minutes.", "Fixed settings of the denser bands in PET-MAD: up to 12 hops that still have no saddle, and may decide the easiest path or the barrier that was asked for, get such bands from two starts, and keep the lower. Those have 7 to 35 images between their ends, whatever number the run has set, and springs of 5 eV/Å². FIRE moves them whole for up to 250 steps, and only then do their top images climb, by BFGS. They are given up 220 minutes into the search, and in this potential the search's other two limits on time are 180 minutes longer than usual.", "Fixed settings of DFT's correction of a hop: it takes up to 10 quasi-Newton steps, which start from the potential's force constants and move no atom over 0.2 Å. They end once the next is predicted to change the energy by under 0.02 eV, or 0.06 after the last that is allowed, and that change is added. A saddle whose first forces reach 0.15 eV/Å (rms) is also tested by a step off it, if any step is left.", "The values leave out spin–orbit coupling.", "The remaining notes are on the crystal's structure and ground state.", "Without spin–orbit coupling, a narrow gap in r²SCAN+rVV10 of a compound of Sb, Te, Hg or Tl can be too wide as well as too narrow.", "With spin–orbit coupling a gap in r²SCAN+rVV10 is usually too narrow, so it needn't be nearer the real one than the gap without."], "structure": {"cell": {"a": 4.519, "c": 19.214}, "sites": [["In", "4e", 0, 0, 0.3365], ["Al", "2a", 0, 0, 0], ["Sb", "2c", 0, 0.5, 0.25], ["Sb", "4f", 0, 0.5, 0.5762]], "relaxed_in": "r²SCAN+rVV10", "starting_structure": "a calculated one, made by putting other elements into a structure from the Materials Project or the Crystallography Open Database and relaxing it with the learned potential PET-OMat"}, "values": {"barrier_eV": 0.32, "path_crosses_the_crystal": "along a, or along a like direction in a separate row", "hops_calculated_in_DFT": [{"between": "form A and form C", "atoms_move_by_Å": [2.44, 1.69], "saddle_above_the_lowest_form_eV": 0.32}, {"between": "form A and form C", "atoms_move_by_Å": [1.99, 1.69], "saddle_above_the_lowest_form_eV": 0.32}, {"between": "form A and form A", "atoms_move_by_Å": [2.28, 2.28], "saddle_above_the_lowest_form_eV": 0.32}], "energy_above_the_lowest_form_eV": {"the form that turned up along a path": 0.0, "form A": 0.22, "form C": 0.28}, "neighbours_of_the_atom_that_moves_farthest": {"at_the_limiting_saddle": "1 Al at 2.61 Å, 1 Sb at 2.76 Å and 2 In at 2.79 to 2.95 Å", "nearest_other_atom_there": "Sb at 3.57 Å", "nearest_Al_there_had_they_not_moved": "2.48 Å"}, "size_correction_in_the_barrier_eV": -0.03, "by_the_learned_potential_alone": {"barrier_eV": 0.46, "energies_along_the_limiting_hop_without_size_correction_eV": [0.18, 0.27, 0.4, 0.13, 0.0, 0.05, 0.24, 0.41, 0.2], "limiting_hop_bows_by_Å": 0.8}}, "ground_state": {"method": "r²SCAN+rVV10", "program": "dft", "energy_above_hull_meV_per_atom": 8, "magnetic_order": "none"}, "notes_on_the_results": {"notes": ["As the potential relaxes it, without DFT, the interstitial can rest in several forms. The lowest turned up only along one of the paths, and is a pair of Sb atoms 2.77 Å apart, in place of one on a site of Sb2. Form A, which is 0.10 eV higher, is at (0.19, 0.40, 0.44), with 1 Al at 2.54 Å and 2 Sb at 2.74 to 2.94 Å. Form B, which is 0.31 eV higher, is a pair of Sb atoms 2.80 Å apart, in place of one on a site of Sb1. Form C, which is 0.24 eV higher, is a pair of Sb atoms 2.78 Å apart, in place of one on a site of Sb2. Form D, which is 0.23 eV higher, is at (0.50, 0.20, 0.24), with 1 In at 2.70 Å and 2 Sb at 2.81 Å.", "In the potential, and before any correction for the cell's size, the limiting hop has a resting place on the way, 0.41 eV below the saddle.", "The supercell's net moment is 0.5 μB with the interstitial at rest, and 0.5 at the saddle. Each was started from one pattern of spins, and other states of the spins or orbitals, which weren't searched, could shift the barrier.", "On the potential's interstitial and saddle, r²SCAN+rVV10 found forces of 0.10 eV/Å (rms). Relaxing them in r²SCAN+rVV10 moved atoms by up to 0.19 Å. That took 1 step for the interstitial and 1 step for the saddle.", "Of 40 candidate hops, the potential has a finished band for 33. The search dropped 2 of the 40 beforehand, for lying over about 5 eV halfway or for sliding to another resting place. With no correction for the cell's size, it has the limiting hop's top at 0.41 eV. The lowest hops that this calculation left to the potential are one from form D to form D, of 1.37 Å, with its top at 0.30 eV; one from form D to form D, of 1.85 Å in the ab plane, at 0.30 eV; one from form A to form A, of 2.78 Å along a, at 0.41 eV. Those with no finished band include one from form A to form A, in which 2 atoms move, by 2.28 and 2.28 Å, whose roughly relaxed middle lies at 0.51 eV.", "By the potential alone, on structures that it relaxed and with its size corrections, joining hops into one network in the ab plane takes no more than its own easiest path.", "No barrier is given for all three directions, since DFT didn't settle the saddle in 10 steps from the learned potential's structure.", "In the supercell the potential has 0.46 eV for the saddle that limits its own easiest path, and on the same structures, with no atom moved, a second potential, PET-OMat, has 0.29 eV."]}, "run_times": {"this_property": ["The learned potential PET-MAD, relaxations and nudged elastic bands for an interstitial's hops, then single points of the smaller cell in PET-OMat (55 atoms, at least 33 paths, minima and saddles relaxed again with 325 atoms): 2.5 h on 16 vCPUs (AMD EPYC).", "The learned potential PET-MAD, finite-difference Hessian to precondition DFT's steps, 6 runs (55 atoms): 30 to 31 s each on 4 vCPUs (Intel Xeon), summing to 3.0 min.", "r²SCAN+rVV10 single point, 12 runs (55 atoms, 4 k-points, spin-polarised): 26 to 39 s each on 16 vCPUs (AMD EPYC), summing to 6.4 min.", "Together these used 41 vCPU-hours."]}}